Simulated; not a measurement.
{"formula": "Cu2Mg11O13", "space_group": "C2/m", "property": "electronic permittivity and Born charges", "method": {"name": "HSE06 perturbation theory, with the ions held, on the structure from r²SCAN, in its magnetic order and averaged over that order's domains", "program": "dft", "known_error": "In our tests of HSE06 on 15 magnetic insulators, beside four in which it gave no value or didn't finish, the electronic permittivity was typically 6% from the measured one, and no crystal's mean error was much over 10%, except in two compounds of Eu, whose values were 20 and 51% too high."}, "notes": ["The indices and the reflectance, at normal incidence, hold well below the gap and above the vibrations, and the polarisability is by Clausius and Mossotti's relation. A single permittivity is a mean over directions, and the single index and the reflectance follow from the mean electronic permittivity. The principal indices are listed lowest first, and the birefringence is their spread.", "Tensors have x along a and y in the plane of a and b, and a Born tensor is that of the atom at its site's listed position, with a row for each direction of the field. An element's sites are numbered in the structure's order.", "The structure's stability wasn't tested in HSE06.", "The remaining notes are on the crystal's structure and ground state.", "r²SCAN can choose the wrong magnetic order, or give one to a crystal that really has none."], "caution": "Some of these results are doubtful; see the notes after them.", "structure": {"cell": {"a": 38.923, "b": 4.165, "c": 3.002, "beta": 91.58}, "sites": [["Cu", "4i", 0.1537, 0, 0.1348], ["Mg", "2a", 0, 0, 0], ["Mg", "4i", 0.0764, 0, 0.0252], ["Mg", "4i", 0.231, 0, 0.2443], ["Mg", "4i", 0.3076, 0, 0.3008], ["Mg", "4i", 0.385, 0, 0.4298], ["Mg", "4i", 0.4617, 0, 0.4871], ["O", "2b", 0, 0.5, 0], ["O", "4i", 0.0382, 0, 0.5135], ["O", "4i", 0.1137, 0, 0.5236], ["O", "4i", 0.1937, 0, 0.7457], ["O", "4i", 0.2692, 0, 0.7585], ["O", "4i", 0.3463, 0, 0.8651], ["O", "4i", 0.4234, 0, 0.9716]], "relaxed_in": "r²SCAN", "starting_structure": "a calculated one from the Materials Project"}, "values": {"electronic_permittivity": 3.38, "refractive_index": 1.84, "principal_refractive_indices": [1.777, 1.831, 1.903], "birefringence": 0.127, "reflectance_below_the_gap": 0.087, "electronic_polarisability_Å3_per_formula_unit": 25.7, "electronic_permittivity_tensor": [[3.27, 0, -0.1], [0, 3.62, 0], [-0.1, 0, 3.24]], "born_charges_e": [{"site": "Cu", "mean": 1.99, "tensor": [[1.69, 0, -0.21], [0, 2.34, 0], [-0.12, 0, 1.94]]}, {"site": "Mg1", "mean": 2.06, "tensor": [[2.19, 0, 0.01], [0, 1.98, 0], [-0.06, 0, 2.0]]}, {"site": "Mg2", "mean": 2.07, "tensor": [[2.21, 0, -0.03], [0, 1.98, 0], [-0.08, 0, 2.02]]}, {"site": "Mg3", "mean": 2.07, "tensor": [[2.2, 0, -0.03], [0, 1.98, 0], [-0.08, 0, 2.02]]}, {"site": "Mg4", "mean": 1.98, "tensor": [[1.9, 0, 0.03], [0, 2.0, 0], [0.08, 0, 2.03]]}, {"site": "Mg5", "mean": 1.98, "tensor": [[1.9, 0, 0.03], [0, 2.0, 0], [0.08, 0, 2.03]]}, {"site": "Mg6", "mean": 2.05, "tensor": [[2.17, 0, 0], [0, 1.98, 0], [-0.06, 0, 2.0]]}, {"site": "O1", "mean": -2.05, "tensor": [[-2.17, 0, 0], [0, -1.98, 0], [0.05, 0, -2.0]]}, {"site": "O2", "mean": -2.06, "tensor": [[-2.2, 0, -0.01], [0, -1.98, 0], [0.07, 0, -2.0]]}, {"site": "O3", "mean": -2.02, "tensor": [[-2.08, 0, 0.16], [0, -1.83, 0], [0.11, 0, -2.14]]}, {"site": "O4", "mean": -2.02, "tensor": [[-2.07, 0, 0.16], [0, -1.83, 0], [0.1, 0, -2.14]]}, {"site": "O5", "mean": -2.03, "tensor": [[-2.11, 0, -0.01], [0, -1.98, 0], [0.03, 0, -2.01]]}, {"site": "O6", "mean": -1.98, "tensor": [[-1.52, 0, -0.08], [0, -2.68, 0], [-0.14, 0, -1.73]]}, {"site": "O7", "mean": -2.03, "tensor": [[-2.1, 0, -0.01], [0, -1.98, 0], [0.03, 0, -2.01]]}]}, "ground_state": {"method": "r²SCAN", "program": "dft", "energy_above_hull_meV_per_atom": 29, "magnetic_order": "antiferromagnetic"}, "notes_on_the_results": {"notes": ["Where the gap without exact exchange is narrow or closed, as it is here, HSE06's electronic permittivity can be far off.", "The remaining notes are on the crystal's structure and ground state.", "The crystal's relaxation began in space group Immm with 26 atoms in the primitive cell, and didn't keep that symmetry.", "Against the structure on which the magnetic orders were first compared, the lowest one's relaxation strains the crystal by up to 3.4% and shifts atoms by up to 0.27 Å.", "Without a U, the gap in r²SCAN of a compound with moments on an open d shell can be several times too narrow."]}, "run_times": {"this_property": ["HSE06 single point (104 atoms, 9 k-points, spin-polarised): 3.8 min on 16 vCPUs (AMD EPYC).", "HSE06 DFPT permittivity and Born charges with their ground state (104 atoms, 9 k-points, further k-points of its own for the field's response, spin-polarised): 59 min on 32 vCPUs (Intel Xeon).", "Together these used 32 vCPU-hours."]}}